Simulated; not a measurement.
{"formula": "BaHgNpBr6", "space_group": "P312", "property": "Bader charges", "method": {"name": "r²SCAN+rVV10, with Bader's analysis of the density", "program": "our DFT code", "known_error": "In our tests on over 100 crystals, our DFT code's and VASP's mean charges of an element differed by 0.01 e in the median, and by about 0.3 e at most, in perchlorates, where our DFT code's match a calculation with all the electrons."}, "notes": ["A Bader charge is not an oxidation state: in a salt it's usually smaller, and in an alloy it also counts how the atoms share the space.", "Our own script averages the atoms' charges, and gives any maximum of the density on a bond between two like atoms of a non-metal or metalloid to those atoms.", "The values leave out spin–orbit coupling.", "The remaining notes are on the crystal's structure and ground state.", "A partly filled 5f shell has several states in r²SCAN, and a calculation can end in one that is up to 0.1 eV per atom above the lowest, with another gap and another ranking of the magnetic orders.", "The ground state's moments on neptunium are the spins alone, without the orbital moments that spin–orbit coupling brings. The real moments on neptunium, and their order, may be quite different, or they may vanish.", "r²SCAN puts the filled 5f levels of neptunium too high and the empty ones too low, so the real gap may be much wider than r²SCAN's, as it was by 1.5 to 2 eV in our tests of three dioxides.", "r²SCAN+rVV10 can choose the wrong magnetic order, or give one to a crystal that really has none."], "caution": "The crystal's structure or ground state is in some doubt; see the notes after the results.", "values": {"mean_charges_e": {"Ba": 1.58, "Hg": 0.06, "Np": 2.13, "Br": -0.63}, "mean_basin_volumes_Å3": {"Ba": 29.4, "Hg": 42.6, "Np": 19.7, "Br": 42.2}}, "structure": {"cell": {"a": 7.995, "c": 6.73}, "sites": [["Ba", "1a", 0, 0, 0], ["Hg", "1d", "1/3", "2/3", 0.5], ["Np", "1e", "2/3", "1/3", 0], ["Br", "6l", 0.3751, 0.061, 0.7601]], "relaxed_in": "r²SCAN+rVV10", "starting_structure": "a calculated one from the Alexandria database"}, "ground_state": {"method": "r²SCAN+rVV10", "program": "our DFT code", "energy_above_hull_meV_per_atom": 191, "magnetic_order": "ferromagnetic", "kind_of_order_is_decided_in_this_method": false}, "notes_on_the_results": {"notes": ["The basins leave out 7% of the cell, where the density is under 0.001 electrons per bohr³.", "The remaining notes are on the crystal's structure and ground state.", "The crystal's relaxation moved far from the starting structure.", "The crystal's strongest bonds, judged by their lengths, formed layers before its relaxation, and now form a three-dimensional network.", "The magnetic order is undecided, since the lowest states are too close to rank with confidence.", "The gap depends on the order: in r²SCAN+rVV10 and on the same k-points, another state, with opposed spins and no net moment, has a gap that is 0.08 eV wider."]}, "run_times": {"this_property": ["Our DFT code, r²SCAN+rVV10 single point with Bader charges (9 atoms, 192 k-points, spin-polarised): 67 s on 16 vCPUs (Intel Xeon)."]}}